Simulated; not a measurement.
{"defect": "F in place of N", "passivant": "H", "place": "1.2 Å into the Al₀.₂₅Ga₀.₇₅N from interface 1, the metal face, (0001), of Al₀.₂₅Ga₀.₇₅N under Si₃N₄", "stack": "Si₃N₄ on the polar faces of Al₀.₂₅Ga₀.₇₅N", "series": ["H beside F on the N site of Al₀.₂₅Ga₀.₇₅N in a stack of Si₃N₄ on the polar faces of Al₀.₂₅Ga₀.₇₅N, by its depth at interface 1, the metal face, (0001), of Al₀.₂₅Ga₀.₇₅N under Si₃N₄"], "model": "The clean cell has 292 atoms and is 11.5 × 11.5 Å in the plane. It repeats 12 Å of Al₀.₂₅Ga₀.₇₅N and 11 Å of amorphous Si₃N₄, with no vacuum. In the plane the Al₀.₂₅Ga₀.₇₅N has r²SCAN's lattice constant of GaN (a = 3.184 Å). About a quarter of each plane's cations are Al, at random, but its band edges are an ordered alloy's. The film is one small network of about 3.0 g/cm³, which stands in for the glass. 10% of its atoms are H, which its band edges and permittivity leave out. Interface 1 has ten Ga–N and three Al–N bonds to the film. Interface 2 has seven N–Si bonds to the film, with three threefold N atoms left unbonded to it. Both faces' bonding was chosen by counting electrons, to fill every bond and to offset the crystal's polarisation. In r²SCAN the highest filled level, which lies mostly on N in the film, is 0.5 eV over the channel's valence edge. The cell has one twofold N atom, five fourfold N atoms and one fivefold Si atom. The cell has the bonds of a model of Si₃N₄ on the polar faces of GaN. That is one of 48 networks that were annealed by switching bonds under a model of springs, with 21 H atoms on chosen sorts of site. The learned potential PET-MAD relaxed the lowest, and r²SCAN chose among eight for a low energy, a clean gap, a small field in the channel and a usual density. The cell was aged until 47 anneals and pushes with PET-MAD proposed nothing that r²SCAN put 0.01 eV lower. r²SCAN then relaxed its atoms and its period. A real interface has many local structures, and this is only one.", "method": "Plane-wave PAW DFT in our DFT code, with waves that fade out about a cutoff of 510 eV and end at 561, the one k-point (¼, ¼, ¼) and 0.01 eV of Gaussian smearing. The meta-GGA r²SCAN and the screened hybrid HSE06 each relaxed all the atoms, at a fixed lattice. The learned potential PET-MAD, which knows no charge, relaxed 52 starts of the bare defect and 140 with the passivant, and proposed their forms. Rough neutral single points, and then the relaxed states' orbitals, suggested which charges could be stable with the Fermi level between about 0.0 and 5.2 eV on HSE06's scale below. No charge past ±4 was tried, nor past ±2 in a cell that differs from the clean one only by an O atom or an added H. r²SCAN relaxed the likeliest forms, and any that were built by rule, with the charge +2, +1 or 0 when bare and +3, +2, +1, 0 or −1 with the passivant. In each charge that the bare defect or the passivated one held, it also relaxed any new form among the lowest two that another learned potential found from those forms and 32 or more distortions. For the bare and the passivated defect that search had two rounds, whose starts and forms are counted together, repeats included. The second had more and other distortions, and handed up to twice as many forms to r²SCAN. A state of the passivated defect had counted only by a dangling bond that the defect had made further out, so its charge and those beside it then had two more rounds of the search from distortions. HSE06 relaxed the lowest of them, and further starts. Each charge's lowest state was then solved again with a free spin and a search for lower electronic states. A charge counts only if it stays at the defect, and its periodic images are removed by this study's own solution of Komsa and Pasquarello's model for layered dielectrics. The single points are only of the charges that HSE06 holds. So small a cell can't show a shallow level. A layer's band edges are calculated apart, in the same functional on a k-mesh, and lined up by the potential at its inner atoms. They are the bulk material's, and lack a thin layer's confinement, though a monolayer's are those of the lone sheet. A crystal's have r²SCAN's shift from spin–orbit coupling, which nothing else has, and a glass's lie in the tails of its bands. No energy has vibrations or temperature.", "known_errors": "Against 10 measured activation energies of H₂'s reaction with dangling bonds and of the H's loss, with zero-point terms, HSE06 was 0.35 eV off on average (16% of their size). That missed our marks, but beat predicting no change between like cases. The others' mean misses were: HISS 0.36 eV (17%), r²SCAN 0.39 eV (18%). At the Si and Ge of a channel, its barriers counted from H₂ in the gas were on average 0.33 eV too low (21%), and its energies to free an H atom 0.48 eV too high (18%). Some of the measured barriers count from H₂ dissolved in the oxide, which could move that first error by 0.1 eV (6%) either way. Those are all in Si, SiGe, SiC or SiO₂, and no other material's, passivant's or step's energy was checked. r²SCAN's anharmonic X–H stretches were on average 2.6% from 12 measured ones, some of them on free surfaces. That failed our check, as it did no better between like cases than predicting no change. Against 10 measured levels of dangling bonds at Si and SiC under SiO₂, HSE06 was 0.58 eV off on average (28% of the gap). That failed our check, as it did no better between like cases than predicting no change. On Si its +1/0 levels were on average 0.31 eV too low (28%), and its 0/−1 levels 0.13 eV too high (12%). On SiC those of a C adatom over a second-layer C, which may not be the measured centre, were 2.01 eV too high (62%). On the hollow site, which was tried afterwards, its +1/0 level was 0.43 eV too low (13%), and its 0/−1 level 0.92 eV too high (28%). Against 46 measured levels of main-group defects in bulk crystals, placed in the middle of such stacks' channels, HSE06 gave a value for 43, and was 0.13 eV off on average (7% of the gap). That missed our marks, but beat predicting no change between like cases. Against 24 measured levels of transition metals placed likewise, HSE06 was 0.18 eV off on average (13% of the gap). That passed our check. Against 9 measured levels in insulators, which are less surely assigned, HSE06 gave a value for 7, and was 0.54 eV off on average (8% of the insulator's calculated gap), mostly too low. That missed our marks, but beat predicting no change between like cases. Against 36 measured valence offsets at insulators, HSE06 was 0.73 eV off on average (36% of their size), mostly too low. That missed our marks, but beat predicting no change between like cases. HSE06's isotropic hyperfine couplings were a median of 22% from 9 measured ones. That missed our marks, but beat predicting no change between like cases. This stack's HSE06 barrier for holes from Al₀.₂₅Ga₀.₇₅N into amorphous Si₃N₄, at its (0001) face, is 0.83 eV (19% of the latter layer's calculated gap) under one laboratory's measurement. This stack's HSE06 barrier for electrons from Al₀.₂₅Ga₀.₇₅N into amorphous Si₃N₄, at its (0001) face, is 0.70 eV (94%) over one laboratory's measurement. At the nitride's K centre (a dangling bond on Si with three N behind it), HSE06 had the neutral's spin on that Si, as measured, at 6 of 6 sites, and the measured negative U at 2 of 6 sites (with no value at 1). The mean of its two levels was 1.22 eV too low (27% of the gap). This is no independent check. A 4×4 k-mesh moved r²SCAN's formation energies of seven defects by up to 0.03 eV (about 1%) in a stack on Si that is 12 Å wide, and a Si vacancy's by 0.18 eV (about 5%) in one of 11 Å. The search for forms had one round unless the method says two, and it can miss a lower one, above all in a glass. After one round, a harder search put some charge over 0.1 eV lower in r²SCAN in 18 of 70 random defects, by 0.55 eV on average (19% of those formation energies) and up to 1.3. After two, a third round did so in 8 of 50 others, by 0.47 eV on average (23% of those formation energies) and up to 1.0. A state with fewer than two unpaired electrons had our DFT code's light search for lower electronic states, and its standard one lowered none of 180 such states. In 139 defects, VASP's r²SCAN levels on the same structures differed by 0.02 eV on average (0.8% of the first layer's HSE06 gap). In 73 cases drawn at random, a wider search from another seed found a passivated form over 0.1 eV lower in r²SCAN for 21, by up to 3.44 eV (74% of its binding energy). In 69 cases, VASP's r²SCAN binding energy on the same structures differed by 0.03 eV on average (0.5%).", "notes": ["The lone interstitial: In HSE06's charge +1 it brings the new bonds N5–Al50 and N65–H293. In HSE06's charge −1 it brings the new bonds Al50–H293, Al51–H293 and Al56–H293.", "In HSE06 the valence band of amorphous Si₃N₄ reaches into the gap of Al₀.₂₅Ga₀.₇₅N, to 0.75 eV, so a level or a Fermi level under that lies in that band.", "With the passivant: In HSE06 these atoms have left their sites in the clean stack, by up to 1.6 Å: in charge 0 and −1, Ga146. The energies and levels of such a charge include that rearrangement.", "With the passivant: In charge +1 the atoms ended in different forms in HSE06 and r²SCAN, so part of their difference is one of structure.", "With the passivant: In HSE06's charge 0 and −1 the defect's rebonding has left Si201 short of a bond, about 6 Å away and 2.1 Å into the amorphous Si₃N₄ from interface 1, the metal face, (0001), of Al₀.₂₅Ga₀.₇₅N under Si₃N₄. In charge 0 an unpaired electron is centred there. A carrier on such an atom counts as staying at the defect, but the place given and the model of the images don't follow it there. ", "With the passivant: In charge +3 it lies 0.1 Å into the amorphous Si₃N₄ from interface 1, the metal face, (0001), of Al₀.₂₅Ga₀.₇₅N under Si₃N₄.", "With the passivant: In charge +2 it lies 0.0 Å into the Al₀.₂₅Ga₀.₇₅N from interface 1, the metal face, (0001), of Al₀.₂₅Ga₀.₇₅N under Si₃N₄.", "With the passivant: In charge +1 it lies 0.0 Å into the amorphous Si₃N₄ from interface 1, the metal face, (0001), of Al₀.₂₅Ga₀.₇₅N under Si₃N₄.", "With the passivant: At a level outside the gap of Al₀.₂₅Ga₀.₇₅N, one of the two charges would in time give its carrier to those bands. It stays at the defect here, since this thin cell's gap is wider or its own atoms hold it."], "conventions": "Edges, levels and orbitals count from each functional's own valence edge of Al₀.₂₅Ga₀.₇₅N, where that layer comes nearest to the bare defect, though a lone interstitial inside that layer counts from the edge at its own place. A built-in field makes that edge vary with depth, which moves any energy that changes the charge. A binding energy is what it takes to remove the passivant, and a reaction energy is negative where passivation gives energy off. An energy at an edge or at mid-gap has the Fermi level there in Al₀.₂₅Ga₀.₇₅N, and each defect in its lowest held charge. Atoms keep their numbers in the clean stack, added ones follow those, and z runs across the layers. Each near atom is at its periodic image nearest the defect, so a bond may cross the cell's edge. An IAO charge is an atom's charge in our DFT code's intrinsic atomic orbitals.", "band_edges_eV": {"HSE06": {"Al₀.₂₅Ga₀.₇₅N": {"valence": 0.0, "conduction": 3.72}, "amorphous Si₃N₄": {"valence": 0.75, "conduction": 5.19}}, "HISS": {"Al₀.₂₅Ga₀.₇₅N": {"valence": 0.0, "conduction": 4.6}, "amorphous Si₃N₄": {"valence": 0.68, "conduction": 5.95}}, "TASK": {"Al₀.₂₅Ga₀.₇₅N": {"valence": 0.0, "conduction": 3.68}, "amorphous Si₃N₄": {"valence": 0.84, "conduction": 5.35}}, "r²SCAN": {"Al₀.₂₅Ga₀.₇₅N": {"valence": 0.0, "conduction": 2.9}, "amorphous Si₃N₄": {"valence": 0.81, "conduction": 4.36}}, "G₀W₀ from HSE06, in the bulk crystal, on HSE06's scale, with no like correction to the defect's levels": {"known_error": "G₀W₀'s edges aren't shown to be better than the hybrids'. It has no vertex terms or vibrations, its gap of Si is 1.41 eV, or 26% over the 1.12 measured at room temperature, and a start from r²SCAN made seven crystals' gaps 6 to 15% narrower.", "Al₀.₂₅Ga₀.₇₅N": {"valence": -0.83, "conduction": 3.66}}}, "binding_energy_eV": {"against a free H atom": {"with both in charge +2": {"HSE06": 1.59, "HISS": 1.57, "r²SCAN": 1.67}, "with both in charge +1": {"HSE06": 2.72, "HISS": 2.71, "r²SCAN": 2.76}, "with both in charge 0": {"HSE06": 0.79, "HISS": 0.85, "r²SCAN": 0.85}, "at the valence edge": {"HSE06": 4.17, "HISS": 4.6, "r²SCAN": 3.64}, "at mid-gap": {"HSE06": 2.31, "HISS": 2.3, "r²SCAN": 2.19}, "at the conduction edge": {"HSE06": 1.46, "HISS": 1.64, "r²SCAN": 1.76}}, "against interstitial H, as found at one place 5.8 Å into the Al₀.₂₅Ga₀.₇₅N": {"at the valence edge, where HSE06 gives that the charge +1": {"HSE06": 0.14, "r²SCAN": 0.2}, "at mid-gap, where HSE06 gives that the charge +1": {"HSE06": 0.14, "r²SCAN": 0.2}, "at the conduction edge, where HSE06 gives that the charge −1": {"HSE06": 0.23, "r²SCAN": 0.71}}}, "reaction_energy_at_mid-gap_eV": {"exchanging atoms with H₂ molecules": {"HSE06": -0.04, "HISS": -0.03, "r²SCAN": 0.15}}, "effect on the gap of Al₀.₂₅Ga₀.₇₅N": {"bare, it has a deep level in the gap; with the passivant, it has a deep level in the gap": ["HSE06", "HISS", "TASK", "r²SCAN"]}, "lowest_held_charges_as_the_Fermi_level_rises_through_that_gap": {"bare": {"HSE06": ["+2", "0"], "HISS": ["+2", "0"], "TASK": ["+2", "0"], "r²SCAN": ["+2", "0"]}, "passivated": {"HSE06": ["+3", "+1"], "HISS": ["+3", "+1", "−1"], "TASK": ["+3", "+1", "−1"], "r²SCAN": ["+3", "+1"]}}, "charge_transition_levels_eV": {"bare": {"+2/+1, which are never the lowest together in HSE06": {"HSE06": 3.14, "HISS": 3.65, "TASK": 2.92, "r²SCAN": 2.53}, "+2/0": {"HSE06": 2.8, "HISS": 3.3, "TASK": 2.53, "r²SCAN": 2.21}, "+1/0, which are never the lowest together in HSE06": {"HSE06": 2.47, "HISS": 2.95, "TASK": 2.13, "r²SCAN": 1.9}}, "passivated": {"+3/+2, which are never the lowest together in HSE06": {"HSE06": 2.57, "HISS": 3.03, "TASK": 2.3, "r²SCAN": 1.96}, "+3/+1": {"HSE06": 2.29, "HISS": 2.77, "TASK": 2.02, "r²SCAN": 1.7}, "+2/+1, which are never the lowest together in HSE06": {"HSE06": 2.02, "HISS": 2.5, "TASK": 1.74, "r²SCAN": 1.44}, "+1/0, which are never the lowest together in HSE06": {"HSE06": 4.39, "HISS": 4.81, "TASK": 4.14, "r²SCAN": 3.81}, "+1/−1": {"HSE06": 3.84, "HISS": 4.31, "TASK": 3.66, "r²SCAN": 3.31}, "0/−1, which are never the lowest together in HSE06": {"HSE06": 3.3, "HISS": 3.82, "TASK": 3.19, "r²SCAN": 2.81}}}, "agreement_of_the_functionals": {"spread_of_the_binding_energy_at_mid-gap": "0.12 eV, or 5% of HSE06's binding energy", "all_give_the_reaction_with_the_elements_one_sign": false}, "bare_at_mid-gap_in_HSE06": [{"charge": "+2", "net_spin_moment_mu_B": 0, "atoms": [{"atom": "F293", "bonds_angstrom": {"Ga118": 2.137, "Ga147": 2.174, "Ga146": 2.182}, "bond_angles_degrees": [107.1, 110.4, 110.6], "iao_charge": -0.44}], "new_bonds_angstrom": {"Ga118–F293": 2.14, "Ga146–F293": 2.18, "Ga147–F293": 2.17}, "largest_move_of_a_host_atom_angstrom": {"within 5 Å": 0.33, "beyond": 0.08}, "included_correction_for_periodic_images_eV": 0.46}], "passivated_in_HSE06": [{"charge": "+3", "net_spin_moment_mu_B": 0, "atoms": [{"atom": "F293", "bonds_angstrom": {"Ga149": 2.135}, "iao_charge": -0.44}, {"atom": "H294", "bonds_angstrom": {"N253": 1.026}, "iao_charge": 0.32}], "new_bonds_angstrom": {"Ga149–F293": 2.14, "N253–H294": 1.03}, "largest_move_of_a_host_atom_angstrom": {"within 5 Å": 0.31, "beyond": 0.11}, "included_correction_for_periodic_images_eV": 0.99, "near_atoms_angstrom": {"Ga146": [-1.07, -0.37, 0.48], "N130": [0.33, -1.43, -0.23], "F293": [-0.46, 1.64, -0.21], "Ga148": [2.12, -0.92, 0.35], "N243": [-0.69, 0.04, 2.27], "Ga115": [0.34, -1.46, -2.17], "Ga149": [1.49, 2.22, 0.44], "N123": [2.61, 0.87, -0.22], "N128": [-2.75, -0.75, -0.24], "N101": [-1.04, -0.2, -2.72], "Ga118": [-0.56, 1.6, -2.46], "Si208": [0.34, -1.2, 2.77], "Al145": [-0.07, -3.2, 0.39], "Si198": [-0.53, 1.63, 2.87], "N253": [1.16, 2.09, 2.35], "N266": [0.09, -2.79, 2.2], "N104": [1.24, 2.16, -2.66], "Ga147": [-2.07, 3.02, 0.47], "H294": [1.35, 3.02, 2.74]}}, {"charge": "+2", "net_spin_moment_mu_B": 1, "atoms": [{"atom": "F293", "bonds_angstrom": {"Ga146": 1.982, "Ga147": 2.044, "Ga118": 2.047}, "bond_angles_degrees": [117.7, 119.0, 121.9], "iao_charge": -0.42}, {"atom": "H294", "bonds_angstrom": {"N253": 1.024}, "iao_charge": 0.31}, {"atom": "Ga149", "bonds_angstrom": {"N135": 1.925, "N123": 1.948, "N253": 2.015}, "bond_angles_degrees": [102.9, 108.3, 117.5], "iao_charge": 0.58, "iao_charge_in_the_clean_stack": 0.84}], "new_bonds_angstrom": {"Ga118–F293": 2.05, "Ga146–F293": 1.98, "Ga147–F293": 2.04, "N253–H294": 1.02}, "largest_move_of_a_host_atom_angstrom": {"within 5 Å": 0.26, "beyond": 0.06}, "hirshfeld_spins": {"Ga149": 0.4, "F293": 0.08, "N135": 0.08, "N123": 0.06}, "hyperfine_couplings_MHz": [{"atom": "Ga149", "isotope": "Ga-69", "isotropic": 2557.0, "principal_values": [2453.1, 2455.2, 2762.9]}, {"atom": "F293", "isotope": "F-19", "isotropic": 1059.9, "principal_values": [966.7, 969.8, 1243.1]}, {"atom": "N135", "isotope": "N-14", "isotropic": 30.9, "principal_values": [26.6, 26.7, 39.2]}, {"atom": "N253", "isotope": "N-14", "isotropic": 26.9, "principal_values": [24.3, 24.5, 31.8]}], "localised_orbitals": [{"eV": 1.46, "spin": "up", "filling": 1.0, "share_on_the_near_atoms": 0.73, "largest_shares": {"Ga149": 0.38, "F293": 0.12, "N135": 0.09, "N123": 0.07}}, {"eV": 3.22, "spin": "down", "filling": 0.0, "share_on_the_near_atoms": 0.6, "largest_shares": {"Ga149": 0.26, "F293": 0.1, "N135": 0.07, "N123": 0.05}}], "included_correction_for_periodic_images_eV": 0.45}, {"charge": "+1", "net_spin_moment_mu_B": 0, "atoms": [{"atom": "F293", "bonds_angstrom": {"Ga149": 1.906, "Ga147": 1.935}, "bond_angles_degrees": [145.8], "iao_charge": -0.46}, {"atom": "H294", "bonds_angstrom": {"N243": 1.029}, "iao_charge": 0.3}], "new_bonds_angstrom": {"Ga118–Ga146": 2.56, "Ga147–F293": 1.93, "Ga149–F293": 1.91, "N243–H294": 1.03}, "largest_move_of_a_host_atom_angstrom": {"within 5 Å": 0.42, "beyond": 0.1}, "localised_orbitals": [{"eV": 0.99, "spin": "both", "filling": 1.0, "share_on_the_near_atoms": 0.64, "largest_shares": {"Ga146": 0.27, "Ga118": 0.15, "N101": 0.1, "F293": 0.09}}], "included_correction_for_periodic_images_eV": 0.13}, {"charge": "0", "net_spin_moment_mu_B": 1, "atoms": [{"atom": "F293", "bonds_angstrom": {"Ga149": 1.874}, "iao_charge": -0.52}, {"atom": "H294", "bonds_angstrom": {"N130": 1.014}, "iao_charge": 0.3}, {"atom": "Si201", "bonds_angstrom": {"N272": 1.759, "N241": 1.79, "N278": 1.863}, "bond_angles_degrees": [88.5, 106.7, 109.3], "iao_charge": 1.01, "iao_charge_in_the_clean_stack": 1.4}, {"atom": "N130", "bonds_angstrom": {"H294": 1.014, "Al145": 1.866, "Ga115": 1.926, "Ga148": 1.946}, "bond_angles_degrees": [99.0, 100.8, 109.8, 110.7, 116.1, 117.8], "iao_charge": -0.89, "iao_charge_in_the_clean_stack": -0.93}, {"atom": "Ga146", "bonds_angstrom": {"N243": 1.799, "N128": 1.92, "N157": 1.97, "N290": 2.0}, "bond_angles_degrees": [81.3, 91.6, 94.0, 113.0, 113.3, 145.0], "iao_charge": 0.91, "iao_charge_in_the_clean_stack": 0.86}, {"atom": "N157", "bonds_angstrom": {"H158": 1.012, "Si214": 1.766, "Ga146": 1.97, "Ga140": 1.979}, "bond_angles_degrees": [86.3, 91.8, 115.2, 116.6, 119.1, 119.6], "iao_charge": -0.9, "iao_charge_in_the_clean_stack": -0.85}], "new_bonds_angstrom": {"Ga118–Ga147": 2.57, "N130–H294": 1.01, "Ga146–N157": 1.97, "Ga146–N290": 2.0, "Ga149–F293": 1.87}, "broken_bonds_angstrom": {"N130–Ga146": 3.41, "N157–Si201": 2.99}, "largest_move_of_a_host_atom_angstrom": {"within 5 Å": 1.63, "beyond": 0.38}, "hirshfeld_spins": {"Si201": 0.47}, "hyperfine_couplings_MHz": [{"atom": "Si201", "isotope": "Si-29", "isotropic": -1143.5, "principal_values": [-1259.2, -1086.2, -1085.1]}, {"atom": "Ga137", "isotope": "Ga-69", "isotropic": 309.3, "principal_values": [292.1, 292.6, 343.2]}, {"atom": "N278", "isotope": "N-14", "isotropic": 21.1, "principal_values": [17.7, 17.9, 27.8]}, {"atom": "N157", "isotope": "N-14", "isotropic": 16.7, "principal_values": [14.8, 14.9, 20.5]}], "localised_orbitals": [{"eV": 1.69, "spin": "up", "filling": 1.0, "share_on_the_near_atoms": 0.6, "largest_shares": {"Ga147": 0.25, "Ga118": 0.18, "N102": 0.1, "F293": 0.1}}, {"eV": 1.69, "spin": "down", "filling": 1.0, "share_on_the_near_atoms": 0.6, "largest_shares": {"Ga147": 0.25, "Ga118": 0.18, "N102": 0.1, "F293": 0.1}}, {"eV": 1.78, "spin": "up", "filling": 1.0, "share_on_the_near_atoms": 0.55, "largest_shares": {"Si201": 0.35, "H160": 0.1, "N278": 0.08, "N281": 0.06}}, {"eV": 3.95, "spin": "down", "filling": 0.0, "share_on_the_near_atoms": 0.51, "largest_shares": {"Si201": 0.35, "H160": 0.09, "N278": 0.06, "H158": 0.05}}], "included_correction_for_periodic_images_eV": -0.01}, {"charge": "−1", "net_spin_moment_mu_B": 0, "atoms": [{"atom": "F293", "bonds_angstrom": {"Ga149": 1.873}, "iao_charge": -0.52}, {"atom": "H294", "bonds_angstrom": {"N130": 1.014}, "iao_charge": 0.3}, {"atom": "N130", "bonds_angstrom": {"H294": 1.014, "Al145": 1.873, "Ga115": 1.924, "Ga148": 1.948}, "bond_angles_degrees": [99.2, 101.0, 109.8, 110.5, 116.2, 117.4], "iao_charge": -0.89, "iao_charge_in_the_clean_stack": -0.93}, {"atom": "Ga146", "bonds_angstrom": {"N243": 1.8, "N157": 1.922, "N128": 1.933, "N290": 2.019}, "bond_angles_degrees": [80.4, 90.7, 93.6, 114.6, 114.6, 144.1], "iao_charge": 0.9, "iao_charge_in_the_clean_stack": 0.86}, {"atom": "N157", "bonds_angstrom": {"H158": 1.029, "Si214": 1.743, "Ga146": 1.922, "Ga140": 1.948}, "bond_angles_degrees": [88.8, 94.2, 105.0, 112.4, 121.4, 135.5], "iao_charge": -0.92, "iao_charge_in_the_clean_stack": -0.85}, {"atom": "Si201", "bonds_angstrom": {"N272": 1.821, "N241": 1.884, "N278": 1.935}, "bond_angles_degrees": [86.1, 103.0, 103.0], "iao_charge": 0.63, "iao_charge_in_the_clean_stack": 1.4}], "new_bonds_angstrom": {"Ga118–Ga147": 2.57, "N130–H294": 1.01, "Ga146–N157": 1.92, "Ga146–N290": 2.02, "Ga149–F293": 1.87}, "broken_bonds_angstrom": {"N130–Ga146": 3.4, "N157–Si201": 2.98}, "largest_move_of_a_host_atom_angstrom": {"within 5 Å": 1.63, "beyond": 0.38}, "localised_orbitals": [{"eV": 1.93, "spin": "both", "filling": 1.0, "share_on_the_near_atoms": 0.59, "largest_shares": {"Ga147": 0.24, "Ga118": 0.19, "N102": 0.1, "F293": 0.1}}], "included_correction_for_periodic_images_eV": 0.09}], "hydrogen's_vibrations_in_r²SCAN": {"charge": "+3", "stretches_with_only_that_bond's_atoms_moving_per_cm": [{"bond": "N253–H294", "length_angstrom": 1.029, "with_H": {"harmonic": 3313, "anharmonic_fundamental": 3143}, "with_D": {"harmonic": 2421, "anharmonic_fundamental": 2330}}], "harmonic_modes_of_its_H_with_all_other_atoms_held_per_cm": [1021, 1097, 3208], "their_zero_point_energy_eV": {"H": 0.33, "D": 0.234}}, "higher_forms_with_the_passivant": {"charge +3": {"HSE06": [{"eV_higher": 0.11, "net_spin_moment_mu_B": 0, "new_bonds_angstrom": {"Ga118–F293": 2.17, "Ga146–F293": 2.18, "Ga147–F293": 2.16, "N242–H294": 1.01}}], "r²SCAN": [{"eV_higher": 0.11, "net_spin_moment_mu_B": 0, "new_bonds_angstrom": {"Ga118–F293": 2.17, "Ga146–F293": 2.18, "Ga147–F293": 2.17, "N242–H294": 1.02}}, {"eV_higher": 0.72, "net_spin_moment_mu_B": 0, "new_bonds_angstrom": {"Ga146–F293": 2.17, "Ga147–F293": 2.04, "N238–H294": 1.02}}, {"eV_higher": 0.95, "net_spin_moment_mu_B": 0, "new_bonds_angstrom": {"Ga118–F293": 2.11, "N130–H294": 1.02, "Ga146–N290": 1.96, "Ga147–F293": 2.08, "Ga149–F293": 2.12}, "broken_bonds_angstrom": {"N130–Ga146": 3.31}}, {"eV_higher": 1.85, "net_spin_moment_mu_B": 0, "new_bonds_angstrom": {"N104–H294": 1.03, "Ga146–F293": 2.12, "Ga147–F293": 2.13}, "broken_bonds_angstrom": {"Ga89–N104": 2.4}}, {"eV_higher": 1.99, "net_spin_moment_mu_B": 0, "new_bonds_angstrom": {"N101–H294": 1.03, "Ga118–F293": 2.2, "Ga147–F293": 2.16}}, {"eV_higher": 2.07, "net_spin_moment_mu_B": 0, "new_bonds_angstrom": {"Ga118–F293": 2.16, "N123–H294": 1.03, "Ga146–F293": 2.16, "Ga147–F293": 2.19}}]}, "charge +2": {"r²SCAN": [{"eV_higher": 1.05, "net_spin_moment_mu_B": 1, "new_bonds_angstrom": {"Ga118–F293": 2.03, "N130–H294": 1.02, "Ga146–Ga147": 2.78, "Ga146–N290": 2.12, "Ga147–F293": 2.16, "Ga149–F293": 1.98}, "broken_bonds_angstrom": {"N130–Ga146": 3.19}}]}, "charge +1": {"HSE06": [{"eV_higher": 0.03, "net_spin_moment_mu_B": 0, "new_bonds_angstrom": {"Ga118–H294": 1.8, "Ga146–H294": 1.62, "Ga147–F293": 1.99, "Ga149–F293": 1.92}}], "r²SCAN": [{"eV_higher": 0.03, "net_spin_moment_mu_B": 0, "new_bonds_angstrom": {"Ga118–Ga146": 2.55, "Ga147–F293": 1.94, "Ga149–F293": 1.91, "N243–H294": 1.03}}, {"eV_higher": 0.29, "net_spin_moment_mu_B": 0, "new_bonds_angstrom": {"Ga118–Ga146": 2.57, "Ga147–F293": 1.93, "Ga149–F293": 1.86, "N253–H294": 1.03}}, {"eV_higher": 0.35, "net_spin_moment_mu_B": 0, "new_bonds_angstrom": {"Ga118–F293": 1.97, "Ga146–F293": 1.92, "Ga147–Ga149": 2.86, "Ga147–F293": 2.09, "N253–H294": 1.02}}, {"eV_higher": 0.93, "net_spin_moment_mu_B": 0, "new_bonds_angstrom": {"Ga118–F293": 2.02, "Ga146–Ga147": 2.64, "Ga147–F293": 2.14, "Ga149–F293": 1.91, "N238–H294": 1.01}}, {"eV_higher": 1.1, "net_spin_moment_mu_B": 0, "new_bonds_angstrom": {"Ga118–F293": 2.12, "N134–H294": 1.01, "Ga146–Ga147": 2.34, "Ga147–F293": 2.07, "Ga149–F293": 1.98}, "broken_bonds_angstrom": {"N134–Ga147": 3.0}}, {"eV_higher": 1.34, "net_spin_moment_mu_B": 0, "new_bonds_angstrom": {"Ga118–F293": 1.96, "N130–H294": 1.02, "Ga146–Ga147": 2.45, "Ga149–F293": 1.9}, "broken_bonds_angstrom": {"N130–Ga146": 3.06}}]}, "charge 0": {"HSE06": [{"eV_higher": 0.07, "net_spin_moment_mu_B": 1, "new_bonds_angstrom": {"Ga118–Ga149": 2.69, "N130–H294": 1.02, "Ga146–N157": 2.01, "Ga146–N290": 2.01, "Ga146–F293": 2.11, "Ga147–F293": 1.92}, "broken_bonds_angstrom": {"N130–Ga146": 3.3, "N157–Si201": 2.98}}], "r²SCAN": [{"eV_higher": 0.05, "net_spin_moment_mu_B": 1, "new_bonds_angstrom": {"Ga118–Ga149": 2.68, "N130–H294": 1.02, "Ga146–N157": 2.02, "Ga146–N290": 2.02, "Ga146–F293": 2.11, "Ga147–F293": 1.92}, "broken_bonds_angstrom": {"N130–Ga146": 3.29, "N157–Si201": 2.98}}]}, "charge −1": {"HSE06": [{"eV_higher": 0.08, "net_spin_moment_mu_B": 0, "new_bonds_angstrom": {"Ga118–Ga149": 2.68, "N130–H294": 1.02, "Ga146–N157": 1.96, "Ga146–N290": 2.03, "Ga146–F293": 2.15, "Ga147–F293": 1.92}, "broken_bonds_angstrom": {"N130–Ga146": 3.31, "N157–Si201": 2.97}}], "r²SCAN": [{"eV_higher": 0.06, "net_spin_moment_mu_B": 0, "new_bonds_angstrom": {"Ga118–Ga149": 2.66, "N130–H294": 1.02, "Ga146–N157": 1.96, "Ga146–N290": 2.04, "Ga146–F293": 2.14, "Ga147–F293": 1.93}, "broken_bonds_angstrom": {"N130–Ga146": 3.3, "N157–Si201": 2.97}}]}}, "run_times": ["r²SCAN relaxation in our DFT code, 44 runs (292 to 293 atoms): 58 to 646 s each on 16 vCPUs (AMD EPYC, AMD EPYC 9755, Intel Xeon, Intel Xeon 6975P-C).", "search of the defect's forms with the learned potential PET-MAD, 6 runs (292 to 293 atoms): 216 to 1,237 s each on 16 vCPUs (AMD EPYC, Intel Xeon).", "r²SCAN single point with a search for lower states in our DFT code, 7 runs (292 to 293 atoms): 136 to 577 s each on 16 vCPUs (AMD EPYC, AMD EPYC 9755, Intel Xeon, Intel Xeon 6975P-C).", "r²SCAN rough single points on the proposed forms in our DFT code, 18 runs (292 to 293 atoms): 68 to 198 s each on 16 vCPUs (AMD EPYC, AMD EPYC 9755, Intel Xeon, Intel Xeon 6975P-C).", "relaxations with a learned potential, and not DFT, 25 runs (292 to 293 atoms): 6 to 19 s each on one shared H100.", "HSE06 relaxation in our DFT code, 3 runs (292 atoms): 283 to 524 s each on 16 vCPUs (AMD EPYC, AMD EPYC 9755).", "HSE06 single point with a search for lower states in our DFT code, 4 runs (292 to 293 atoms): 33 to 58 s each on one H200.", "HSE06 relaxation in our DFT code, 2 runs (292 atoms): 550 to 743 s each on 32 vCPUs (AMD EPYC).", "HSE06 single point with a search for lower states in our DFT code, 3 runs (292 atoms): 703 to 1,557 s each on 32 vCPUs (AMD EPYC, Intel Xeon).", "r²SCAN relaxation in our DFT code, 42 runs (292 to 293 atoms): 12 to 34 s each on one H100.", "r²SCAN single point with a search for lower states in our DFT code, 9 runs (293 atoms): 14 to 19 s each on one H100.", "HSE06 relaxation in our DFT code, 9 runs (293 atoms): 19 to 32 s each on one H100.", "HSE06 single point with a search for lower states in our DFT code, 7 runs (293 atoms): 36 to 54 s each on one H100.", "HISS single point with a search for lower states in our DFT code, 3 runs (292 atoms): 698 to 2,154 s each on 32 vCPUs (AMD EPYC, Intel Xeon).", "HISS single point with a search for lower states in our DFT code (292 atoms): 59 s on one H200.", "TASK single point with a search for lower states in our DFT code, 4 runs (292 atoms): 134 to 478 s each on 16 vCPUs (AMD EPYC, Intel Xeon).", "HISS single point with a search for lower states in our DFT code, 5 runs (293 atoms): 51 to 68 s each on one H100.", "TASK single point with a search for lower states in our DFT code, 5 runs (293 atoms): 14 to 19 s each on one H100.", "r²SCAN displacements of hydrogen in our DFT code (293 atoms): 763 s on 16 vCPUs (AMD EPYC 9755).", "HSE06 relaxation in our DFT code, 5 runs (293 atoms): 14 to 27 s each on one H200."]}